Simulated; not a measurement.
{"formula": "PbSe", "space_group": "Cmcm", "property": "surface energy and band edges", "of": {"face": "(0 0 1)", "termination": "PbSe, with PbSe at 2.22 Å beneath it as cut"}, "method": {"name": "r²SCAN+rVV10 on a slab, with HSE06 for the band edges that are marked so", "program": "dft", "known_error": "In our tests on ten faces, ionisation energies were on average 0.4 eV off in HSE06 and 0.8 in r²SCAN, and up to 1.1 and 1.7 too low (MgO), and seven faces' affinities 0.3 and 0.4 eV off on average, and up to 0.9 and 1.2; the surface energy is untested."}, "notes": ["Layers, chains or molecules can stay where the learned potential left them, with forces under the limit, so the outer atoms' moves are unsure.", "The cut breaks 15.6 Pb–Se (3.08 Å) bonds per nm², for the two new faces together.", "The slab is bare and stoichiometric. A learned potential (PET-OMat) chose its cut and starting positions, from which r²SCAN+rVV10 relaxed it, with its middle held. A reconstruction may have been missed.", "The remaining notes are on the crystal's structure and ground state.", "A real form can lie above another if it is made at high pressure or temperature. DFT can also misrank two forms, as r²SCAN puts rutile above anatase, and hcp Co above bcc.", "Without spin–orbit coupling, the gap in r²SCAN+rVV10 of a compound of Pb, Bi or Po can be far wider than the real one, as it is in PbTe and Bi₂Te₃.", "With spin–orbit coupling a gap in r²SCAN+rVV10 is usually too narrow, so it needn't be nearer the real one than the gap without."], "structure": {"cell": {"a": 4.276, "b": 11.998, "c": 4.431}, "sites": [["Pb", "4c", 0, 0.1284, 0.25], ["Se", "4c", 0, 0.3624, 0.25]], "relaxed_in": "r²SCAN+rVV10", "starting_structure": "a calculated one from the Materials Project", "slab": {"atoms": 24, "thickness_A": 26.6, "surface_cell": {"a": 4.28, "b": 6.37, "gamma": 109.6}}}, "values": {"surface_energy_J_per_m2": 0.51, "ionisation_energy_eV": 4.94, "electron_affinity_eV": 3.78, "ionisation_energy_hse06_eV": 5.02, "electron_affinity_hse06_eV": 3.69, "gap_at_face_eV": 1.16, "tensile_surface_stress_averaged_over_directions_N_per_m": 0.4, "outer_atoms_move_out_from_slab_middle_A": {"Pb": -0.14, "Se": -0.05}}, "measured": ["Measured on PbSe (Fm-3m): electron affinity 4.2 eV."], "ground_state": {"method": "r²SCAN+rVV10", "program": "dft", "energy_above_hull_meV_per_atom": 35, "magnetic_order": "none"}, "notes_on_the_results": {"notes": ["The values leave out spin–orbit coupling, which takes the crystal's gap from 1.16 to 0.69 eV, and can move both band edges.", "Another cut of this face gives 0.5 J/m².", "The remaining notes are on the crystal's structure and ground state.", "The crystal lies 35 meV per atom above another structure of this formula, a measured one (COD 9011360) in space group Fm-3m."]}, "run_times": {"this_property": ["The learned potential PET-OMat, first guess at the structure, which DFT may not use (4 atoms): 10 s on 4 vCPUs (AMD EPYC).", "The learned potential PET-OMat, screening and relaxations of candidate slabs, 4 runs (at most 128 atoms): from 25 s (1 face) to 91 s (12 faces) on 16 vCPUs (AMD EPYC), summing to 3.4 min.", "r²SCAN+rVV10 relaxation in a fixed cell, 8 runs (cell with vacuum): from 12 s (16 atoms, 16 k-points, 5 steps) to 45 s (48 atoms, 6 k-points, 5 steps) on 16 vCPUs (AMD EPYC), summing to 3.4 min.", "r²SCAN+rVV10 single point, 7 runs (cell with vacuum): from 11 s (28 atoms, 12 k-points) to 53 s (48 atoms, 12 k-points) on 16 vCPUs (AMD EPYC), summing to 2.6 min.", "r²SCAN+rVV10 single point, 9 runs: from 5 s (4 atoms, 150 k-points) to 26 s (32 atoms, 4 k-points, cell with vacuum) on 4 vCPUs (AMD EPYC), summing to 2.0 min.", "r²SCAN+rVV10 single point with band energies, 4 runs (cell with vacuum): from 25 s (24 atoms, 25 k-points, bands at 32 k-points) to 1.7 min (48 atoms, 12 k-points, bands at 20 k-points) on 16 vCPUs (AMD EPYC), summing to 3.5 min.", "r²SCAN+rVV10 single point with band energies, 2 runs (4 atoms, bands at 1 k-point): 3 s (144 k-points) and 3 s (75 k-points) on 4 vCPUs (AMD EPYC).", "HSE06 single point with band energies (4 atoms, 144 k-points, bands at 8 k-points): 12 s on 16 vCPUs (AMD EPYC).", "HSE06 single point, 4 runs (cell with vacuum): from 1.8 min (16 atoms, 9 k-points) to 8.3 min (32 atoms, 4 k-points) on 16 vCPUs (AMD EPYC), summing to 21 min.", "Together these used 9.2 vCPU-hours.", "These runs were for 4 cuts of its faces together."]}}